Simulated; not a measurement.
{"formula": "La2YCu2", "space_group": "P4/mbm", "property": "Bader charges", "method": {"name": "r²SCAN, with Bader's analysis of the density", "program": "our DFT code", "known_error": "In our tests on over 100 crystals, our DFT code's and VASP's mean charges of an element differed by 0.01 e in the median, and by about 0.3 e at most, in perchlorates, where our DFT code's match a calculation with all the electrons."}, "notes": ["A Bader charge is not an oxidation state: in a salt it's usually smaller, and in an alloy it also counts how the atoms share the space.", "Our own script averages the atoms' charges, and gives any maximum of the density on a bond between two like atoms of a non-metal or metalloid to those atoms.", "Electrons between the atoms, as in an electride, count as an atom's unless the density has a maximum there."], "structure": {"cell": {"a": 8.196, "c": 3.88}, "sites": [["La", "4g", 0.1664, 0.6664, 0], ["Y", "2b", 0, 0, 0.5], ["Cu", "4h", 0.3792, 0.8792, 0.5]], "relaxed_in": "r²SCAN", "starting_structure": "a calculated one from the Alexandria database"}, "values": {"mean_charges_e": {"La": 1.01, "Y": 0.77, "Cu": -1.4}, "mean_basin_volumes_Å3": {"La": 26.2, "Y": 25.6, "Cu": 26.1}}, "ground_state": {"method": "r²SCAN", "program": "our DFT code", "energy_above_hull_meV_per_atom": 78, "magnetic_order": "none"}, "run_times": {"this_property": ["Our DFT code, r²SCAN single point with Bader charges (10 atoms, 350 k-points): 33 s on 4 vCPUs (AMD EPYC)."]}}